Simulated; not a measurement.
{"formula": "K2MnGeTe4", "space_group": "I-42m", "property": "orbital make-up of the electronic states", "method": {"name": "r²SCAN+rVV10, with Löwdin's projections of the states", "program": "our DFT code", "known_error": "In our tests on 61 crystals, our DFT code and VASP agreed within 0.05 eV on a centre and 1 point on a share nine times in ten, but another choice of orbitals often changes a share by 10 to 60% of itself, and typically moves a centre by 0.1 eV, or by 0.3 for an early metal's d and 0.7 for a metal's p."}, "notes": ["Our DFT code projects the states on free atoms' orbitals, made orthogonal by Löwdin's method, and our own script averages over energy, so counts and shares are approximate.", "A shell's centre is the mean energy of the middle 80% of its filled states, over all its element's atoms, and its marks are the means around their 10% and 90% points. Its count includes its share of the bonds, so a formally empty shell has one too.", "Energies are from the valence-band top, and states are counted down to −12 eV, or −17 for K 3p, Ge 4s, Ge 4p, Te 5s and Te 5p. A shell may have gaps between its marks, so its centre is a mean and needn't be a level. Weight in a distant band can pull a mark far out, and the centre too.", "The shares of the highest filled and the lowest empty state are means over any states that are degenerate with them. Those within 0.3 eV can differ, since a flatter band nearby can outweigh that state.", "The rest of the states lies in shells that aren't named, such as most elements' outer s, or in no orbital, as between the atoms. Most metals' empty p shells aren't projected on, so their neighbours' counts and shares take in part of that weight.", "These states are calculated without spin–orbit coupling, which would split Te 5p.", "The remaining notes are on the crystal's structure and ground state.", "Without a U, the gap in r²SCAN+rVV10 of a compound with moments on an open d shell can be several times too narrow.", "With spin–orbit coupling a gap in r²SCAN+rVV10 is usually too narrow, so it needn't be nearer the real one than the gap without.", "r²SCAN+rVV10 can choose the wrong magnetic order, or give one to a crystal that really has none."], "structure": {"cell": {"a": 8.522, "c": 7.056}, "sites": [["K", "4c", 0, 0.5, 0], ["Mn", "2a", 0, 0, 0], ["Ge", "2b", 0, 0, 0.5], ["Te", "8i", 0.1685, 0.1685, 0.2668]], "relaxed_in": "r²SCAN+rVV10", "starting_structure": "a calculated one from the Alexandria database"}, "values": {"filled_shells": {"K 3p": {"electrons_per_atom": 6.0, "centre_eV": -13.91, "lower_mark_eV": -14.1, "upper_mark_eV": -13.8}, "Mn 3d": {"electrons_per_atom": 5.4, "centre_eV": -2.85, "lower_mark_eV": -3.5, "upper_mark_eV": -1.0}, "Ge 4s": {"electrons_per_atom": 1.4, "centre_eV": -8.92, "lower_mark_eV": -11.9, "upper_mark_eV": -6.6}, "Ge 4p": {"electrons_per_atom": 2.5, "centre_eV": null, "lower_mark_eV": null, "upper_mark_eV": -1.9}, "Te 5s": {"electrons_per_atom": 1.8, "centre_eV": -10.35, "lower_mark_eV": -11.7, "upper_mark_eV": -6.8}, "Te 5p": {"electrons_per_atom": 4.7, "centre_eV": -1.78, "lower_mark_eV": -4.0, "upper_mark_eV": -0.4}}, "shares_within_0.3_eV_of_the_valence_band_top_percent": {"Te 5p": 83, "Mn 3d": 12, "Ge 4p": 1, "the rest": 4}, "shares_within_0.3_eV_of_the_conduction_band_bottom_percent": {"Te 5p": 56, "Ge 4s": 27, "Mn 3d": 5, "Ge 4p": 1, "the rest": 11}, "shares_of_the_highest_filled_state_percent": {"Te 5p": 88, "Mn 3d": 8, "Ge 4p": 1, "the rest": 2}, "shares_of_the_lowest_empty_state_percent": {"Te 5p": 54, "Ge 4s": 29, "Mn 3d": 4, "the rest": 13}}, "ground_state": {"method": "r²SCAN+rVV10", "program": "our DFT code", "energy_above_hull_meV_per_atom": 0, "magnetic_order": "antiferromagnetic"}, "notes_on_the_results": {"notes": ["Part of Ge 4p lies far down, among the s bands, which pull its lower mark down to −10.5 eV, and can pull its centre too, which comes out at −4.44 eV, so neither is given as a value.", "The highest energy at which K 3p holds most of the states is −13.74 eV, and the next band begins 1.55 eV above that."]}, "run_times": {"this_property": ["Our DFT code, r²SCAN+rVV10 single point with density of states (16 atoms, 75 k-points, 405-point k-mesh for the density of states, spin-polarised): 4.9 min on 16 vCPUs (Intel Xeon)."]}}